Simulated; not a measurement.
{"formula": "Cd4ZnTe5", "space_group": "R3m", "property": "point defect", "of": {"defect": "Li on Cd's site", "site": ["Cd", "3a", 0, 0, 0.4015]}, "method": {"name": "r²SCAN+rVV10 supercell at one k-point, searched from several starting structures in PBEsol, corrected for its size, and set against HSE06's band edges", "program": "VASP 6.6.1, with our DFT code for the band edges and the permittivity, and pydefect 0.10.1 for the correction", "known_error": "Twenty-four acceptors' levels were 0.26 eV from measured ones on average, and mostly too deep; formation energies were 0.5 eV off for Schottky and Frenkel pairs, nearly all in halides, and a like calculation of neutral oxygen vacancies was 0.8 eV off."}, "notes": ["Only the nearest neighbours are listed, so longer bonds may be left out.", "The remaining notes are on the crystal's structure and ground state.", "Without spin–orbit coupling, a narrow gap in r²SCAN+rVV10 of a compound of Sb, Te, Hg or Tl can be too wide as well as too narrow.", "With spin–orbit coupling a gap in r²SCAN+rVV10 is usually too narrow, so it needn't be nearer the real one than the gap without."], "caution": "Some of these results are doubtful; see the notes after them.", "structure": {"cell": {"a": 4.543, "c": 55.94}, "sites": [["Cd", "3a", 0, 0, 0], ["Cd", "3a", 0, 0, 0.1969], ["Cd", "3a", 0, 0, 0.4015], ["Cd", "3a", 0, 0, 0.5985], ["Zn", "3a", 0, 0, 0.7997], ["Te", "3a", 0, 0, 0.1465], ["Te", "3a", 0, 0, 0.3512], ["Te", "3a", 0, 0, 0.5482], ["Te", "3a", 0, 0, 0.7526], ["Te", "3a", 0, 0, 0.9497]], "relaxed_in": "r²SCAN+rVV10", "starting_structure": "a calculated one from the Alexandria database"}, "values": {"host_band_gap_eV": 1.57, "stable_charges": [0, -1], "further_charges_may_be_stable": true, "transition_levels": [{"charges": "0/-1", "above_valence_band_eV": null, "below_conduction_band_eV": null}], "formation_energy_with_fermi_level_at_valence_band_top_eV": {"0": null, "-1": 0.89}, "formation_energy_with_fermi_level_in_mid_gap_eV": 0.1, "growth_for_these_energies": {"favours_the_defect": "most", "chemical_potentials_from_elements_at_0_K_eV": {"Li": -1.77, "Cd": -1.03}, "in_equilibrium_with": ["the phases into which the crystal would decompose, in its place", "elemental Te", "solid CdTe from the Materials Project", "solid Li₂Te from the Materials Project"]}}, "ground_state": {"method": "r²SCAN+rVV10", "program": "our DFT code", "energy_above_hull_meV_per_atom": 14, "magnetic_order": "none"}, "notes_on_the_results": {"notes": ["Charges from +1 to −1 were calculated, in a supercell of 70 atoms whose images lie 12.0 Å apart. There, at one mean-value k-point, away from Γ, VASP relaxed ten defect structures with PBEsol, and then, with r²SCAN+rVV10, the best at each charge that the defect held. A relaxation stops, often at its first step in the second functional, once it is predicted to gain under 4 meV more in the first or 8 meV in the second, and that gain is counted. One that runs out of steps may have up to 50 meV left. The size correction (after Kumagai and Oba) uses a static permittivity of 10.5 to 10.7 by axis. Of three sites it is on the one that is lowest at a charge of −1, by 0.01 and 0.04 eV in PBEsol. Its other charges were started only there, and on another site its levels may differ. Of the four sites that Cd has, only three were calculated.", "Aligned by the mean electrostatic potential, HSE06's valence-band top lies 0.23 eV below r²SCAN+rVV10's, and its conduction-band bottom 0.21 eV above r²SCAN+rVV10's, whose gap is 1.14 eV with the supercell's settings. These values leave out spin–orbit coupling, which narrows the ground state's gap by 0.26 eV. Unless it is said below, a deep level stays put while those edges move, so its depth changes by that edge's shift.", "The level (0/−1) isn't settled: at a charge of 0, the search for a trapped hole found only one that has at most a quarter of its orbital on any one atom, and whose depth this method can't give. It isn't known whether the defect can turn positive.", "At a charge of −1, it has 4 Te at 2.71 Å, where Cd had 4 Te at 2.81 Å.", "These energies put the crystal 14 meV per atom above its competing phases of other formulas, which is within the functional's error, so it is taken as level with them, which narrows the chemical potentials' range or fixes them.", "These further numbers aren't settled. At a charge of 0 the search for a trapped hole found one that is bound by 0.14 eV, but only 21% of it lies on its leading atom. The distortion that traps the hole costs 0.22 eV, so that its light would peak at 1.21 eV.", "These numbers aren't settled, and are only for information. With the Fermi level at the valence-band top, the formation energy came out at 0.83 eV or less at a charge of 0. A bound isn't a run's energy, but that of the next charge with a weakly bound carrier added.", "With the Fermi level less than 0.68 eV below the conduction-band bottom its energy is below zero, so it would form until it had pushed the Fermi level back."]}, "run_times": {"this_property": ["Our DFT code, r²SCAN single point, 2 runs (10 atoms): 5 s (25 k-points) and 25 s (128 k-points) on 4 vCPUs.", "Our DFT code, r²SCAN single point with band energies (10 atoms, 25 k-points, bands at 35 k-points): 5 s on 16 vCPUs (AMD EPYC).", "Our DFT code, r²SCAN single point with band energies, 2 runs (10 atoms): 9 s (64 k-points, bands at 4 k-points) and 12 s (25 k-points, bands at 7 k-points) on 4 vCPUs (Intel Xeon 6975P-C).", "Our DFT code, HSE06 single point with band energies (10 atoms, 49 k-points, bands at 1 k-point): 85 s on 16 vCPUs (AMD EPYC).", "Our DFT code, r²SCAN DFPT Γ-point phonons, permittivity and Born charges with their ground state (10 atoms, 100 k-points, 200-point k-mesh for the density and further k-points of its own for the field's response): 9 s on one H100 GPU.", "pydefect, finite-size charge corrections, 13 runs: 2 to 3 s each on 4 vCPUs, summing to 28 s.", "Its runs, timed or not, include those on the perfect crystal, and any on an element, but not those behind its hull of competing phases."]}}